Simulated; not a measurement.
{"formula": "Ca2SiSe4", "space_group": "Pnma", "property": "point defect", "of": {"defect": "Se on Si's site"}, "method": {"name": "r²SCAN+rVV10 supercell at one k-point, searched from several starting structures in PBEsol, corrected for its size, and set against HSE06's band edges", "program": "VASP 6.6.1, with our DFT code for the band edges and the permittivity, and pydefect 0.10.1 for the correction"}, "notes": ["Charges from +2 to −2 were calculated, in a supercell of 56 atoms whose images lie 10.7 Å apart. There, at one mean-value k-point, away from Γ, VASP relaxed 21 defect structures with PBEsol, and then, with r²SCAN+rVV10, the best at each charge that the defect held. A relaxation stops, often at its first step in the second functional, once it is predicted to gain under 4 meV more in the first or 8 meV in the second, and that gain is counted. One that runs out of steps may have up to 50 meV left. The size correction (after Kumagai and Oba) uses a static permittivity of 7.8 to 8.6 by axis.", "The remaining notes are on the crystal's structure and ground state.", "The gap in r²SCAN+rVV10 is typically 20 to 30% too narrow, by our tests."], "caution": "Some of these results are doubtful; see the notes after them.", "values": {"host_band_gap_eV": 3.46, "stable_charges": [2, 0, -1, -2], "further_charges_may_be_stable": true, "transition_levels": [{"charges": "+2/0", "above_valence_band_eV": 0.71, "below_conduction_band_eV": 2.75}, {"charges": "0/-1", "above_valence_band_eV": 2.03, "below_conduction_band_eV": 1.42}, {"charges": "-1/-2", "above_valence_band_eV": 2.19, "below_conduction_band_eV": 1.27}], "formation_energy_with_fermi_level_at_valence_band_top_eV": {"+2": 0.38, "+1": 1.13, "0": 1.79, "-1": 3.82, "-2": 6.01}, "formation_energy_with_fermi_level_in_mid_gap_eV": 1.79, "growth_for_these_energies": {"favours_the_defect": "most", "chemical_potentials_from_elements_at_0_K_eV": {"Se": 0.0, "Si": -1.51}, "in_equilibrium_with": ["the phases into which the crystal would decompose, in its place", "elemental Se", "solid SiSe₂ (structure by analogy)"]}, "opposite_growth": {"chemical_potentials_from_elements_at_0_K_eV": {"Se": -0.76, "Si": 0.0}, "in_equilibrium_with": ["the phases into which the crystal would decompose, in its place", "elemental Si", "solid SiSe₂ (structure by analogy)"], "adds_to_formation_energy_eV": 2.27}, "unpaired_electrons": {"+2": 0, "0": 0, "-1": 1, "-2": 0}, "capture_of_a_carrier": {"charge_before": -1, "captures": "hole", "zero_phonon_line_eV": 2.03, "relaxation_energy_eV": 0.91, "mean_phonon_energy_meV": 16, "huang_rhys_factor": 57.7, "classical_barrier_to_nonradiative_capture_eV": 0.34, "emission_peak_if_radiative_eV": 1.12, "emission_width_at_300_K_eV": 0.52}}, "structure": {"cell": {"a": 14.038, "b": 8.527, "c": 6.521}, "sites": [["Ca", "4a", 0, 0, 0], ["Ca", "4c", 0.2275, 0.25, 0.4767], ["Si", "4c", 0.4074, 0.25, 0.9005], ["Se", "4c", 0.0586, 0.25, 0.7297], ["Se", "4c", 0.4085, 0.25, 0.2464], ["Se", "8d", 0.1702, 0.5399, 0.2606]], "relaxed_in": "r²SCAN+rVV10", "starting_structure": "a calculated one from the Materials Project"}, "ground_state": {"method": "r²SCAN+rVV10", "program": "our DFT code", "energy_above_hull_meV_per_atom": 8, "magnetic_order": "none"}, "notes_on_the_results": {"notes": ["Aligned by the mean electrostatic potential, HSE06's valence-band top lies 0.34 eV below r²SCAN+rVV10's, and its conduction-band bottom 0.28 eV above r²SCAN+rVV10's, whose gap is 2.84 eV with the supercell's settings. Unless it is said below, a deep level stays put while those edges move, so its depth changes by that edge's shift.", "The level (+2/0) takes more than one electron at once, but there the charge +1 lies 0.05 eV higher, so near that a negative U isn't shown.", "At a charge of +2, it has 3 Se at 2.33 to 2.40 Å, where Si had 4 Se at 2.26 to 2.29 Å (of which 1 Se is now 3.28 Å away), and one Se atom has moved 1.1 Å away from the defect's site, and two Se have formed a bond of 2.40 Å. At a charge of 0, it has 4 Se at 2.47 to 2.53 Å, where Si had 4 Se at 2.26 to 2.29 Å. At a charge of −1, with one unpaired electron and 86% of the atoms' spin on two Se, it has 3 Se at 2.51 to 2.55 Å, where Si had 4 Se at 2.26 to 2.29 Å (of which 1 Se is now 3.07 Å away), and lies 0.6 Å off the site. At a charge of −2, it has 3 Se at 2.54 to 2.57 Å, where Si had 4 Se at 2.26 to 2.29 Å (of which 1 Se is now 4.12 Å away), and lies 0.7 Å off the site, and one Se atom has moved 1.2 Å away from the defect's site.", "These energies put the crystal 8 meV per atom above its competing phases of other formulas, which is within the functional's error, so it is taken as level with them, which narrows the chemical potentials' range or fixes them.", "At a charge of −1 the defect can capture a hole from the valence-band top, which frees 2.03 eV. The atoms then move, by 5.9 amu^½ Å in mass-weighted distance, and give 0.91 eV to phonons, so the emission peaks at 1.12 eV. Of that relaxation, 0.14 eV is the correction for the cell's size, mostly for the ions' polarisation beyond it. The motion and its forces are only those within the cell. By the forces that set off that motion, the phonons' mean energy is 16 meV, and so the Huang–Rhys factor is 58. That makes the band 0.28 eV wide at half its height in the cold, and 0.52 eV at 300 K. The two states' parabolas cross 0.34 eV up, which is the classical barrier to capture without light. Any error in HSE06's gap passes into these energies. Stiff modes rule the phonons' mean energy, so the Huang–Rhys factor is a lower bound. In our tests in GaN, this method's emission peaks were 0.15 to 0.9 eV too low.", "With the Fermi level less than 0.45 eV below the conduction-band bottom its energy is below zero, so it would form until it had pushed the Fermi level back.", "The charge −1 is stable by only 0.08 eV, which is within this method's error, so it may not be stable at all. Only the nearest neighbours are listed, so longer bonds may be left out. HSE06 often makes so wide a gap too narrow, by a few tenths of an eV or, in the widest, by over 2 eV, so levels may lie further from one edge or both than is given, and one just inside the true gap may be missed. The edges' error also passes into the formation energies of charged states, and of those with a shallow or localised carrier.", "The remaining notes are on the crystal's structure and ground state.", "Learned potentials relaxed some other structures of this formula and put them higher, and DFT didn't calculate them, so one may still be lower."], "on_the_method": {"known_error": "This sort of defect wasn't checked systematically, but donors' levels deeper than 0.1 eV were 0.4 eV from measured ones on average, and anion vacancies' 0.6 eV; formation energies were 0.5 eV off for Schottky and Frenkel pairs, nearly all in halides, and a like calculation of neutral oxygen vacancies was 0.8 eV off."}}, "run_times": {"this_property": ["Our DFT code, r²SCAN single point (28 atoms, 12 k-points): 21 s on 4 vCPUs (AMD EPYC).", "Our DFT code, r²SCAN single point (28 atoms, 48 k-points): 18 s on 16 vCPUs (AMD EPYC).", "Our DFT code, r²SCAN single point with band energies, 3 runs (28 atoms, 12 k-points): from 12 s (bands at 12 k-points) to 42 s (bands at 80 k-points) on 16 vCPUs (AMD EPYC), summing to 78 s.", "Our DFT code, HSE06 single point with band energies (28 atoms, 18 k-points, bands at 3 k-points): 4.7 min on 32 vCPUs (AMD EPYC).", "Our DFT code, r²SCAN single point with band energies (28 atoms, 30 k-points, bands at 4 k-points): 15 s on 16 vCPUs (AMD EPYC).", "Our DFT code, r²SCAN DFPT Γ-point phonons, permittivity and Born charges with their ground state (28 atoms, 24 k-points, further k-points of its own for the field's response): 3.1 min on 16 vCPUs (AMD EPYC).", "pydefect, finite-size charge corrections, 20 runs: 2 to 4 s each on 4 vCPUs (AMD EPYC), summing to 59 s.", "Its runs, timed or not, include those on the perfect crystal, and any on an element, but not those behind its hull of competing phases."]}}